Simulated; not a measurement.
{"formula": "ZrTi2GaN", "space_group": "P4/mmm", "property": "magnetic moments under pressure", "method": {"name": "r²SCAN, from cells of slightly less and more volume with the shape and atoms relaxed, at 0 K", "program": "dft", "known_error": "In our tests of r²SCAN on three strongly magnetic metals, the net moment's fall with pressure was within 12% of the measured one in two of them, but three times too small in YFe₂, and in 29 crystals whose d ln m/d ln V was 1 or more, another meta-GGA found no magnetic order in half, and typically differed by a factor of two in the rest."}, "caution": "The crystal's structure or ground state is in some doubt; see the notes after the results.", "values": {"log_moment_slope_with_log_volume": 4.06, "hydrostatic_bulk_modulus_GPa": 161}, "structure": {"cell": {"a": 4.07, "c": 4.536}, "sites": [["Zr", "1a", 0, 0, 0], ["Ti", "2e", 0, 0.5, 0.5], ["Ga", "1c", 0.5, 0.5, 0], ["N", "1b", 0, 0, 0.5]], "relaxed_in": "r²SCAN", "starting_structure": "a calculated one from the Alexandria database"}, "ground_state": {"method": "r²SCAN", "program": "dft", "energy_above_hull_meV_per_atom": 112, "magnetic_order": "antiferromagnetic"}, "notes_on_the_results": {"notes": ["With 2% less and more volume (steps of 0.02 in ln V), and the shape and atoms relaxed, in the same magnetic order, the pressure changes by +3.35 and −3.07 GPa, which is a bulk modulus of 161 GPa. Each 1% of volume changes a by 0.32% and c by 0.37%.", "The integral of the spin density's size, which is 0.22 μB per atom, changes by −7.97% when squeezed and by +8.28% when stretched, so d ln m/d ln V is 4.06.", "The remaining notes are on the crystal's structure and ground state.", "Only some starts reach its moments, and DFT often gives such a metal moments that the real one lacks, so this one's may not be real."]}, "run_times": {"this_property": ["r²SCAN relaxation in a fixed cell, 6 runs (10 atoms, 588 k-points, spin-polarised, 1 step): 15 to 31 s each on 16 vCPUs (Intel Xeon), summing to 2.8 min."]}}